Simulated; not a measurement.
{"formula": "LaBi2F11", "space_group": "Ibam", "property": "Bader charges", "method": {"name": "r²SCAN, with Bader's analysis of the density", "program": "our DFT code", "known_error": "In our tests on over 100 crystals, our DFT code's and VASP's mean charges of an element differed by 0.01 e in the median, and by about 0.3 e at most, in perchlorates, where our DFT code's match a calculation with all the electrons."}, "notes": ["Sites are numbered by element in the order of the structure's list, and are given only where an element's atoms differ by 0.05 e or more.", "A Bader charge is not an oxidation state: in a salt it's usually smaller, and in an alloy it also counts how the atoms share the space.", "Our own script averages the atoms' charges, and gives any maximum of the density on a bond between two like atoms of a non-metal or metalloid to those atoms.", "Electrons between the atoms, as in an electride, count as an atom's unless the density has a maximum there.", "The values leave out spin–orbit coupling."], "caution": "The crystal's structure or ground state is in some doubt; see the notes after the results.", "structure": {"cell": {"a": 8.195, "b": 10.43, "c": 11.291}, "sites": [["La", "4a", 0, 0, 0.25], ["Bi", "8j", 0.1394, 0.3198, 0], ["F", "4d", 0.5, 0, 0], ["F", "8j", 0.1353, 0.7193, 0], ["F", "16k", 0.0999, 0.1839, 0.139], ["F", "16k", 0.2273, 0.0729, 0.369]], "relaxed_in": "r²SCAN", "starting_structure": "a calculated one from the Alexandria database"}, "values": {"mean_charges_e": {"La": 2.45, "Bi": 2.65, "F": -0.7}, "charges_of_unlike_sites_e": {"F1": -0.63, "F2": -0.68, "F3": -0.71, "F4": -0.72}, "mean_basin_volumes_Å3": {"La": 17.8, "Bi": 14.0, "F": 15.8}}, "ground_state": {"method": "r²SCAN", "program": "our DFT code", "energy_above_hull_meV_per_atom": 51, "magnetic_order": "none"}, "notes_on_the_results": {"notes": ["The basins leave out 9% of the cell, where the density is under 0.001 electrons per bohr³.", "The remaining notes are on the crystal's structure and ground state.", "The ground state's bands, in r²SCAN, touch or overlap only slightly, and that functional can close a real gap."]}, "run_times": {"this_property": ["Our DFT code, r²SCAN single point with Bader charges (28 atoms, 192 k-points): 23 s on 16 vCPUs (AMD EPYC)."]}}